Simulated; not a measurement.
{"formula": "CuAuS4", "space_group": "P2_1/m", "property": "Bader charges", "method": {"name": "r²SCAN, with Bader's analysis of the density", "program": "our DFT code", "known_error": "In our tests on over 100 crystals, our DFT code's and VASP's mean charges of an element differed by 0.01 e in the median, and by about 0.3 e at most, in perchlorates, where our DFT code's match a calculation with all the electrons."}, "notes": ["Sites are numbered by element in the order of the structure's list, and are given only where an element's atoms differ by 0.05 e or more.", "A Bader charge is not an oxidation state: in a salt it's usually smaller, and in an alloy it also counts how the atoms share the space.", "Our own script averages the atoms' charges, and gives any maximum of the density on a bond between two like atoms of a non-metal or metalloid to those atoms.", "The values leave out spin–orbit coupling.", "The remaining notes are on the crystal's structure and ground state.", "r²SCAN puts Cu's and Ag's filled d levels too high, so such a compound's gap is typically 0.6 to 1.1 eV too narrow, and can close."], "structure": {"cell": {"a": 4.468, "b": 6.904, "c": 7.633, "beta": 94.31}, "sites": [["Cu", "2e", 0.4537, 0.25, 0.3418], ["Au", "2a", 0, 0, 0], ["S", "2e", 0.5873, 0.25, 0.6403], ["S", "2e", 0.6706, 0.25, 0.0782], ["S", "4f", 0.1287, 0.512, 0.3081]], "relaxed_in": "r²SCAN", "starting_structure": "a calculated one from the Open Quantum Materials Database"}, "values": {"mean_charges_e": {"Cu": 0.57, "Au": 0.4, "S": -0.24}, "charges_of_unlike_sites_e": {"S1": -0.07, "S2": -0.47, "S3": -0.22}, "mean_basin_volumes_Å3": {"Cu": 13.6, "Au": 20.5, "S": 20.8}}, "ground_state": {"method": "r²SCAN", "program": "our DFT code", "energy_above_hull_meV_per_atom": 37, "magnetic_order": "none"}, "run_times": {"this_property": ["Our DFT code, r²SCAN single point with Bader charges (12 atoms, 160 k-points): 43 s on 4 vCPUs (Intel Xeon)."]}}